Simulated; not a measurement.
{"formula": "SrZn(CO3)2", "space_group": "R-3", "property": "elastic stiffness", "method": {"name": "r²SCAN, from the stresses under strains of about 1% with the atoms relaxed, at 0 K", "program": "dft", "known_error": "In our tests of r²SCAN on semiconductors and insulators without moments, the bulk modulus was typically 6% from the measured one (167 crystals), and the shear modulus 4%, mostly too high (57)."}, "notes": ["The constants are the independent ones, in Voigt's notation, with x along a and y in the plane of a and b.", "The first three moduli are a polycrystal's, as Hill's means of Reuss's and Voigt's bounds, and they give the sound speeds and the Debye temperature. The hydrostatic bulk modulus is a single crystal's, in the limit of zero pressure. The minimum conductivity is Cahill's estimate of what vibrations alone would carry in the same solid fully disordered, at high temperature, and isn't the crystal's.", "An elastically stable crystal can still have unstable vibrations.", "The remaining notes are on the crystal's structure and ground state.", "The gap in r²SCAN is typically 20 to 30% too narrow, by our tests."], "caution": "Some of these results are doubtful; see the notes after them.", "values": {"bulk_modulus_GPa": 95.6, "shear_modulus_GPa": 32.5, "young_modulus_GPa": 87.5, "poisson_ratio": 0.35, "elastically_stable": true, "elastic_constants_GPa": {"C11": 183, "C12": 89.1, "C13": 66.9, "C33": 101, "C44": 31.6, "C14": 14.9, "C15": -15.6}, "density_g_per_cm3": 3.92, "hydrostatic_bulk_modulus_GPa": 89.8, "bulk_modulus_bounds_GPa": [89.8, 101], "shear_modulus_bounds_GPa": [26.7, 38.3], "universal_anisotropy_index": 2.3, "bulk_over_shear_modulus": 2.94, "young_moduli_along_x_y_z_GPa": [95.2, 95.2, 68.3], "linear_compressibilities_along_x_y_z_per_TPa": [1.85, 1.85, 7.44], "longitudinal_sound_speed_km_per_s": 5.95, "transverse_sound_speed_km_per_s": 2.88, "mean_sound_speed_km_per_s": 3.23, "debye_temperature_K": 426, "minimum_lattice_thermal_conductivity_W_per_m_K": 1.3}, "structure": {"cell": {"a": 4.907, "c": 16.633}, "sites": [["Sr", "3a", 0, 0, 0], ["Zn", "3b", 0, 0, 0.5], ["C", "6c", 0, 0, 0.239], ["O", "18f", 0.0503, 0.2836, 0.241]], "relaxed_in": "r²SCAN", "starting_structure": "a calculated one, made by putting other elements into a structure from the Materials Project or the Crystallography Open Database and relaxing it with the learned potential PET-OMat"}, "ground_state": {"method": "r²SCAN", "program": "dft", "energy_above_hull_meV_per_atom": 23, "magnetic_order": "none"}, "notes_on_the_results": {"notes": ["The crystal is so anisotropic that its polycrystal's shear modulus, and what follows from that, is only a rough guide."]}, "run_times": {"this_property": ["r²SCAN relaxation in a fixed cell for the elastic constants, 5 runs (10 atoms, 196 k-points): from 5 s (1 step) to 14 s (5 steps) on 16 vCPUs (AMD EPYC), summing to 58 s."]}}